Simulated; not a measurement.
{"formula": "Ti3PO", "space_group": "Cmcm", "property": "electric field gradients and quadrupole couplings", "method": {"name": "r²SCAN", "program": "dft", "known_error": "In our tests on 74 crystals, 83 quadrupole couplings of various elements lay typically 10% from the measured ones, and within 25% four times in five, though small ones can be far off."}, "notes": ["The gradients are for atoms at rest. Vzz is the tensor's principal value of largest size. A coupling is the size of eQVzz/h, for the isotope's tabulated quadrupole moment Q (Stone, IAEA, INDC(NDS)-0833, 2021). A site's number counts its element's sites in the structure's order."], "caution": "Some of these results are doubtful; see the notes after them.", "structure": {"cell": {"a": 3.245, "b": 10.071, "c": 7.695}, "sites": [["Ti", "4c", 0, 0.06, 0.25], ["Ti", "8f", 0, 0.359, 0.0563], ["P", "4c", 0, 0.7431, 0.25], ["O", "4a", 0, 0, 0]], "relaxed_in": "r²SCAN", "starting_structure": "a guess, made by putting other elements into another crystal's structure, and relaxing or resizing it with learned potentials"}, "values": {"sites": {"Ti1": {"Vzz_1e21_V_per_m2": 2.99, "asymmetry": 0.47, "Vzz_axis": "along b", "isotope": "49Ti", "quadrupole_coupling_size_MHz": 17.8, "highest_NQR_line_MHz": 3.73}, "Ti2": {"Vzz_1e21_V_per_m2": -3.94, "asymmetry": 0.18, "Vzz_axis": "at 84° to its shortest bond (to O)", "isotope": "49Ti", "quadrupole_coupling_size_MHz": 23.5, "highest_NQR_line_MHz": 5.03}, "P": {"Vzz_1e21_V_per_m2": -1.51, "asymmetry": 0.58}, "O": {"Vzz_1e21_V_per_m2": 2.91, "asymmetry": 0.13, "isotope": "17O", "quadrupole_coupling_size_MHz": 1.8, "highest_NQR_line_MHz": 0.539}}}, "ground_state": {"method": "r²SCAN", "program": "dft", "energy_above_hull_meV_per_atom": 0, "magnetic_order": "none"}, "notes_on_the_results": {"notes": ["At P and O, a coarser mesh of k-points may change the gradient by up to a quarter, or by 0.04 × 10²¹ V/m² where it is small."]}, "run_times": {"this_property": ["r²SCAN single point with electric field gradients, 2 runs (10 atoms): 12 s (1,500 k-points) and 15 s (3,456 k-points) on 16 vCPUs (AMD EPYC)."]}}